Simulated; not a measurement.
{"formula": "In5Sn", "space_group": "C2/m", "property": "optical response and colour of a metal", "method": {"name": "r²SCAN", "program": "dft", "known_error": "In our tests on 21 metals, its reflectance near 633 nm missed the measured one by 4 percentage points in the median, but by 19 to 28 in copper, TiN and AuAl₂, and in an earlier test by 38 in VN."}, "notes": ["The spectrum is that of independent particles, without local fields or spin–orbit coupling. The free electrons' damping isn't calculated, but taken as 0.1 eV. The transitions between bands are smeared by 0.1 eV, and their lifetimes, which would smooth peaks and dips, are left out.", "A reflectance is a flat surface's at normal incidence, and the colour is that of its mirror reflection in daylight. They and ε are means over polarisations. The film is free-standing and has that mean ε, and the sunlight is AM1.5G. The sphere is far smaller than the wavelength, and a value for a range is a mean over photon energy.", "The lowest plasmon is taken as the first energy at which ε₁ rises through zero with an ε₂ under 2, or under 5 if that zero is sharp. The strongest peak of energy loss can lie far higher. Over 8 eV ε₁ often grazes zero, so the plasmon can be many eV wide, and another zero could have counted. Its energy hasn't been tested against measurement.", "The remaining notes are on the crystal's structure and ground state.", "r²SCAN puts grey tin, the reference for Sn, about 0.1 eV per atom too far below white tin, the metal (against the real difference in Mehl et al., arXiv:2010.07168). So a metal's formation energy can be about 0.1 eV too high for each Sn atom, as our fit to measured intermetallics also finds, with a wide scatter. That changes its energy above the hull only where elemental Sn is a competing phase."], "caution": "The crystal's structure or ground state is in some doubt; see the notes after the results.", "structure": {"cell": {"a": 5.485, "b": 9.904, "c": 7.286, "beta": 124.93}, "sites": [["In", "2a", 0, 0, 0], ["In", "4g", 0, 0.3339, 0], ["In", "4h", 0, 0.1677, 0.5], ["Sn", "2d", 0, 0.5, 0.5]], "relaxed_in": "r²SCAN", "starting_structure": "a calculated one from the Alexandria database"}, "values": {"unscreened_plasma_energy_of_free_electrons_eV": 9.0, "least_unscreened_plasma_energy_over_polarisations_eV": 8.44, "polarisation_of_plasmon_and_onset": "in the direction in which the crystal conducts best", "lowest_plasmon_eV": 11.56, "interband_onset_eV": null, "reflectance_percent": {"450 nm": 86, "550 nm": 84, "633 nm": 83, "650 nm": 82}, "permittivity_at_633_nm": {"ε1": -35, "ε2": 30}, "interband_ε2": {"0.5 eV": 85, "0.75 eV": 36, "1 eV": 26, "1.25 eV": 24, "1.5 eV": 29, "2 eV": 27, "3 eV": 6.2, "5 eV": 1.2}, "plasmonic_quality_−ε1/ε2_at_633_nm": 1.2, "colour_CIELAB": {"L*": 94, "a*": 0, "b*": -1, "C*": 1}, "sunlight_absorbed_by_an_opaque_piece_percent": 15, "daylight_through_a_10_nm_film_percent": 12, "width_of_hyperbolic_range_eV": 0.0, "absorption_of_a_small_sphere_in_water_um2_per_um3": {"400 to 700 nm": 5.1, "700 to 1350 nm": 1.9}, "mean_interband_ε2_from_800_to_2500_nm": 34}, "ground_state": {"method": "r²SCAN", "program": "dft", "energy_above_hull_meV_per_atom": 38, "magnetic_order": "none"}, "notes_on_the_results": {"notes": ["The free electrons' plasma energy is 9.00 eV (9.7 along c, 8.9 along b and 8.4 perpendicular to the bc plane). The plasmon is given for light polarised in the direction in which the crystal conducts best. With the transitions between bands, the lowest plasmon lies at 11.56 eV, where that polarisation's ε₁ rises through zero and ε₂, with the free electrons' part, is 0.21.", "Up to 8 eV, the mean ε₂ of the transitions between bands has a local peak of 36 at 1.7 eV. For light polarised in the direction in which the crystal conducts best, the ε₂ of the transitions between bands is already over 1 at 0.3 eV, the lowest energy that is looked at, so no onset is given. A clear window, in which it stays under 1 just above the plasmon, is looked for only where the plasmon lies under 5 eV.", "At 633 nm, depending on the polarisation, the reflectance runs from 82 to 85%, a contrast of 3 points.", "The absorption of a small sphere of it in water has no strong, clear peak between 0.5 and 5 eV, but rises to 118 μm² per μm³ by 5 eV. The sphere's plasmon needs ε₁ near −3.5 and a small ε₂.", "The remaining notes are on the crystal's structure and ground state.", "The crystal's relaxation moved far from the starting structure."]}, "run_times": {"this_property": ["r²SCAN single point with independent-particle optics (6 atoms, 360 k-points, 180-point k-mesh for the optics, 88 bands, k·p interpolation between the k-points): 1.8 min on 4 vCPUs (AMD EPYC)."]}}